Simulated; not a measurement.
{"formula": "BaAlUO5", "space_group": "C2/c", "property": "band gap", "method": {"name": "HSE06, without phonons or spin–orbit coupling", "program": "dft", "known_error": "We have no test on such magnets, and in our tests on four magnetic dioxides of actinides HSE06 missed the measured gap by 0.3 eV on average."}, "notes": ["Spin–orbit coupling, which is left out, splits a partly filled f shell, and may change this gap markedly.", "The remaining notes are on the crystal's structure and ground state.", "The ground state's moments on uranium are the spins alone, without the orbital moments that spin–orbit coupling brings. The real moments on uranium, and their order, may be quite different, or they may vanish.", "r²SCAN+U can choose the wrong magnetic order, or give one to a crystal that really has none."], "values": {"band_gap_eV": 3.97, "gap_type": "direct", "valence_top_at": "Γ", "conduction_bottom_at": "Γ", "least_direct_gap_eV": 3.97, "band_gap_with_spin_orbit_eV": null, "sizes_of_the_largest_moments_within_atomic_spheres_μB": {"U": 0.87}}, "structure": {"cell": {"a": 7.234, "b": 9.736, "c": 7.899, "beta": 113.51}, "sites": [["Ba", "4e", 0, 0.338, 0.25], ["Al", "4e", 0, 0.6879, 0.25], ["U", "4a", 0, 0, 0], ["O", "4e", 0, 0.0732, 0.25], ["O", "8f", 0.0912, 0.2056, 0.6153], ["O", "8f", 0.1897, 0.4269, 0.8972]], "relaxed_in": "r²SCAN+U (U = 1 eV on uranium)", "starting_structure": "a calculated one from the Alexandria database"}, "ground_state": {"method": "r²SCAN+U", "program": "dft", "energy_above_hull_meV_per_atom": 50, "band_gap_eV": 2.63, "band_gap_with_spin_orbit_eV": 2.25, "magnetic_order": "antiferromagnetic"}, "notes_on_the_results": {"notes": ["HSE06 with spin–orbit coupling isn't set up here for magnets. The change that the coupling makes in r²SCAN+U would leave a gap of 3.59 eV, but what it does to this partly filled shell there needn't hold in HSE06."]}, "run_times": {"this_property": ["HSE06 single point with band energies, 2 runs (16 atoms, 30 k-points, spin-polarised): 6.2 min (bands at 6 k-points) and 8.9 min (bands at 8 k-points) on 16 vCPUs (Intel Xeon).", "PBEsol+U single point, 2 runs (16 atoms, 12 k-points, spin-polarised): 16 to 23 s each on 4 vCPUs (Intel Xeon).", "PBEsol+U search for the lowest filling of the orbitals (16 atoms, 12 k-points, spin-polarised, light settings): 10 s on 4 vCPUs (Intel Xeon).", "Together these used 4.1 vCPU-hours."]}}